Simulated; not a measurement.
{"formula": "Cd2Ge3O8", "space_group": "C2/m", "property": "orbital make-up of the electronic states", "method": {"name": "r²SCAN, with Löwdin's projections of the states", "program": "our DFT code", "known_error": "In our tests on 61 crystals, our DFT code and VASP agreed within 0.05 eV on a centre and 1 point on a share nine times in ten, but another choice of orbitals often changes a share by 10 to 60% of itself, and typically moves a centre by 0.1 eV, or by 0.3 for an early metal's d and 0.7 for a metal's p."}, "notes": ["Our DFT code projects the states on free atoms' orbitals, made orthogonal by Löwdin's method, and our own script averages over energy, so counts and shares are approximate.", "A shell's centre is the mean energy of the middle 80% of its filled states, over all its element's atoms, and its marks are the means around their 10% and 90% points. Its count includes its share of the bonds, so a formally empty shell has one too.", "What a shell has below the lowest energy that is counted, as in the 2s bands of N, O and F, is left out, so its count can be short.", "In our tests against measurement (in arXiv:1505.05245 and arXiv:2007.11150), r²SCAN put the d states of Zn and Cd 1.6 to 3.2 eV too high.", "Energies are from the valence-band top, and states are counted down to −12 eV, or −17 for Cd 4d and Ge 4s. A shell may have gaps between its marks, so its centre is a mean and needn't be a level. Weight in a distant band can pull a mark far out, and the centre too.", "The shares of the highest filled and the lowest empty state are means over any states that are degenerate with them. Those within 0.3 eV can differ, since a flatter band nearby can outweigh that state.", "The remaining notes are on the crystal's structure and ground state.", "The gap of an oxide of Zn, Cd, In or tetravalent Sn in r²SCAN is often half the real one."], "caution": "Some of these results are doubtful; see the notes after them.", "values": {"filled_shells": {"Cd 4d": {"electrons_per_atom": 9.9, "centre_eV": -6.13, "lower_mark_eV": -6.9, "upper_mark_eV": -4.1}, "Ge 4s": {"electrons_per_atom": 0.6, "centre_eV": -7.54, "lower_mark_eV": -8.6, "upper_mark_eV": -5.3}, "Ge 4p": {"electrons_per_atom": 0.9, "centre_eV": -4.44, "lower_mark_eV": -6.5, "upper_mark_eV": -2.5}, "O 2p": {"electrons_per_atom": 5.1, "centre_eV": -2.73, "lower_mark_eV": -6.6, "upper_mark_eV": -0.6}}, "shares_within_0.3_eV_of_the_valence_band_top_percent": {"O 2p": 93, "Cd 4d": 6, "the rest": 1}, "shares_within_0.3_eV_of_the_conduction_band_bottom_percent": {"Ge 4s": 23, "O 2p": 6, "Ge 4p": 1, "the rest": 70}, "shares_of_the_highest_filled_state_percent": {"O 2p": 92, "Cd 4d": 7, "the rest": 1}, "shares_of_the_lowest_empty_state_percent": {"Ge 4s": 24, "O 2p": 2, "the rest": 74}}, "structure": {"cell": {"a": 10.869, "b": 5.842, "c": 4.934, "beta": 109.43}, "sites": [["Cd", "4i", 0.2787, 0, 0.8394], ["Ge", "2a", 0, 0, 0], ["Ge", "4h", 0, 0.2628, 0.5], ["O", "4i", 0.0975, 0, 0.4017], ["O", "4i", 0.395, 0, 0.5476], ["O", "8j", 0.1008, 0.2213, 0.8884]], "relaxed_in": "r²SCAN", "starting_structure": "a calculated one from the Alexandria database"}, "ground_state": {"method": "r²SCAN", "program": "our DFT code", "energy_above_hull_meV_per_atom": 0, "magnetic_order": "none"}, "notes_on_the_results": {"notes": ["The rest of the states lies in shells that aren't named, such as most elements' outer s, or in no orbital, as between the atoms. At the conduction-band bottom it is so large that the named shells are a poor description. Most metals' empty p shells aren't projected on, so their neighbours' counts and shares take in part of that weight."]}, "run_times": {"this_property": ["Our DFT code, r²SCAN single point with density of states (13 atoms, 150 k-points, 1,452-point k-mesh for the density of states): 31 s on 16 vCPUs (Intel Xeon)."]}}